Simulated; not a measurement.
{"formula": "HfCoBN", "space_group": "P4/nmm", "property": "magnetic ground state among collinear orders", "method": {"name": "r²SCAN", "program": "dft", "known_error": "On metals of V to Ni other than oxides and halides in our tests, it told rightly whether a magnet has a net moment or is an antiferromagnet in 82 of 96, made strong magnets' net moments 14% too large on average, and gave moments to 13 of 22 that have no magnetic order. Its competing phases and elements may have used any of our builds. Put on one zero, their energies agreed within 0.13 meV per atom in nine of ten, but about one magnetic run in fifty ended in another state."}, "notes": ["The moments are spins alone, and a site's is that within a sphere whose radius is about 0.4 of its atom's shortest bond.", "The values with spin–orbit coupling rest on a further run, with no atom moved and the spins started along c. All the others leave it out.", "Plain r²SCAN's moments in the antiferromagnetic metals that we tested were about right where the measured ones are large, but 1 to 2 μB too high where those are about 2 μB or less. Plain r²SCAN also gives moments, small or large, to many metals that have no magnetic order.", "r²SCAN puts the magnetic metals Cr, Fe and Co too low in energy beside many of their compounds, so this crystal's energy above the hull may be too high."], "caution": "Some of these results are doubtful; see the notes after them.", "values": {"magnetic_order": "antiferromagnetic", "kind_of_order_is_decided_in_this_method": false, "net_moment_μB_per_formula_unit": 0.0, "site_moments_μB": {"Co": [0.22, -0.22]}, "with_spin_orbit": {"sizes_of_spin_moments_μB": {"Co": 0.24}}, "without_it_on_the_same_k_points": {"sizes_of_spin_moments_μB": {"Co": 0.24}}, "list_of_orders": [{"order": "the ground state's order (spins opposed in half of the Co–Co pairs at 2.35 Å and all at 7.14 Å)", "energy_meV_per_magnetic_atom": -0.5}, {"order": "parallel spins (0.1 μB on Co)", "energy_meV_per_magnetic_atom": 0}, {"order": "spins opposed in none of the Co–Co pairs at 2.35 Å and all at 7.14 Å", "energy_meV_per_magnetic_atom": 1.5}, {"order": "no moments", "energy_meV_per_magnetic_atom": 3.9}]}, "structure": {"origin_choice": 2, "cell": {"a": 3.33, "c": 7.14}, "sites": [["Hf", "2c", 0.25, 0.25, 0.3184], ["Co", "2a", 0.75, 0.25, 0], ["B", "2c", 0.25, 0.25, 0.8407], ["N", "2c", 0.25, 0.25, 0.6276]], "relaxed_in": "r²SCAN", "starting_structure": "a calculated one from the Alexandria database"}, "ground_state": {"method": "r²SCAN", "program": "dft", "energy_above_hull_meV_per_atom": 117}, "notes_on_the_results": {"notes": ["By their coarse meshes of k-points, the list's energies can be several meV off.", "The magnetic order is undecided, since the lowest states are too close to rank with confidence. The values are for one of them. Spins are opposed in half of the Co–Co pairs at 2.35 Å and in half at 3.33 Å. The spins form (101) layers 1.5 Å apart, two up and two down. DFT often gives a metal weak moments that the real one lacks, so this one's may not be real.", "This is the lowest state found from ten collinear starts. The list's distances and energies, per Co, are from rougher runs with fewer k-points, on the structure relaxed from parallel spins. With the full k-points, and relaxed only where that promised a gain, this state lies 0.4 meV per Co below parallel spins. Relaxing this order promised next to no gain, so its structure is the one to which the parallel start relaxed."]}}